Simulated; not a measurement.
{"formula": "RbLiO", "space_group": "Pnma", "property": "effective masses", "method": {"name": "r²SCAN without spin–orbit coupling or phonons, as the bare bands' conductivity masses, averaged over each edge's carriers at 300 K", "program": "The DFT code and BoltzTraP2 26.3.1", "known_error": "We have no test on bands as narrow as its holes', whose masses depend strongly on the functional, and whose real carriers often hop as small polarons, while in our tests the electrons' masses of 12 semiconductors were 8% off HSE06's."}, "notes": ["A carrier's mass is the harmonic mean over directions.", "The distance to the next band is the least at one k-point, among the states within 0.1 eV of the edge.", "Coordinates of k are in the reciprocal axes of the conventional cell.", "The remaining notes are on the crystal's structure and ground state.", "The gap in r²SCAN is typically 20 to 30% too narrow, by our tests."], "caution": "Some of these results are doubtful; see the notes after them.", "structure": {"cell": {"a": 6.525, "b": 3.494, "c": 8.88}, "sites": [["Rb", "4c", 0.0027, 0.25, 0.1789], ["Li", "4c", 0.3977, 0.25, 0.0023], ["O", "4c", 0.187, 0.25, 0.5478]], "relaxed_in": "r²SCAN", "starting_structure": "a measured one from the Crystallography Open Database"}, "values": {"electron_mass_mₑ": 0.43, "electron_masses_by_direction_mₑ": {"along c": 0.37, "along b": 0.47, "along a": 0.48}, "electron_density_of_states_mass_mₑ": 0.43, "effective_density_of_conduction_states_at_300_K_per_cm3": 7e+18, "conduction_bottom_at": "Γ", "distance_to_the_next_conduction_band_eV": 1.47, "hole_mass_mₑ": 13, "hole_masses_by_direction_mₑ": {"along b": 7.9, "along c": 19, "along a": 23}, "hole_density_of_states_mass_mₑ": 29, "effective_density_of_valence_states_at_300_K_per_cm3": 4e+21, "valence_top_at": "near k = (0.34, 0.03, 0.37)", "distance_to_the_next_valence_band_eV": 0.0}, "ground_state": {"method": "r²SCAN", "program": "dft", "energy_above_hull_meV_per_atom": 0, "magnetic_order": "none"}, "notes_on_the_results": {"notes": ["The valence band comes within 0.02 eV of its top at a point near k = (0, 0.07, 0.33) too.", "HSE06 puts the valence top at zone-boundary point k = (0, 0, 0.5), so the holes' masses may differ from these."]}, "run_times": {"this_property": ["r²SCAN single point with band energies, 3 runs (12 atoms, 48 k-points): from 7 s (bands at 1 k-point) to 12 s (bands at 35 k-points) on 4 vCPUs (AMD EPYC), summing to 31 s.", "r²SCAN single point with band energies, 4 runs (12 atoms, 48 k-points): from 7 s (bands at 151 k-points) to 22 s (bands at 285 k-points) on 16 vCPUs, summing to 46 s.", "BoltzTraP2, band interpolation and Boltzmann transport (12 atoms, 7 bands, 495 irreducible k-points): 19 s on 4 vCPUs (AMD EPYC).", "Together these used 16 vCPU-minutes."]}}